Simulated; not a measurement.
{"formula": "Sr3CoTa2O9", "space_group": "P-3m1", "property": "refractive index and optical absorption", "method": {"name": "r²SCAN+U by independent particles, moved to HSE06's gap, without excitons, local fields, phonons or spin–orbit coupling", "program": "dft", "known_error": "We have no test on magnets, and in our tests on 54 other crystals with direct gaps over 1.2 eV, it missed the refractive index measured below the gap by 3% on average."}, "notes": ["In a magnet one shift for all transitions is crude, and those within an ion's own shell, which colour many such crystals, are missing.", "The onsets share the error of HSE06's gap. In our tests on 44 magnetic insulators of 3d metals, HSE06 missed the measured gap, mostly an edge of absorption, by 0.7 eV on average, and was usually too wide.", "The remaining notes are on the crystal's structure and ground state.", "In our tests on oxides, the gap in r²SCAN with a U missed measured ones by 0.5 eV on average, and was about as often too wide as too narrow.", "r²SCAN+U can choose the wrong magnetic order, or give one to a crystal that really has none."], "caution": "Some of these results are doubtful; see the notes after them.", "structure": {"cell": {"a": 5.663, "c": 6.984}, "sites": [["Sr", "1a", 0, 0, 0], ["Sr", "2d", "1/3", "2/3", 0.3406], ["Co", "1b", 0, 0, 0.5], ["Ta", "2d", "1/3", "2/3", 0.8229], ["O", "3e", 0.5, 0, 0], ["O", "6i", 0.17, 0.83, 0.6735]], "relaxed_in": "r²SCAN+U (U = 2.3 eV on Co)", "starting_structure": "a calculated one, made by putting other elements into a structure from the Materials Project or the Crystallography Open Database and relaxing it with the learned potential PET-OMat"}, "values": {"refractive_index_at_long_wavelengths": 2.04, "electronic_permittivity": 4.17, "refractive_index_at_589_nm": 2.09, "refractive_index_at_589_nm_by_polarisation": {"across c": 2.1, "along c": 2.08}, "birefringence_at_long_wavelengths": 0.013, "birefringence_at_589_nm": 0.014, "abbe_number": 30, "onset_of_direct_absorption_at_1_per_μm_eV": 3.99, "onset_above_band_gap_eV": 0.58, "onset_of_direct_absorption_at_10_per_μm_eV": 5.18, "direct_absorption_at_589_nm_per_μm": 0, "efficiency_of_an_ideal_solar_cell_0.5_μm_thick_by_direct_absorption_percent": 0.1}, "ground_state": {"method": "r²SCAN+U", "program": "dft", "energy_above_hull_meV_per_atom": 0, "magnetic_order": "antiferromagnetic"}, "notes_on_the_results": {"notes": ["Every transition is moved up by 0.86 eV, which makes the least direct gap 3.61 eV, as in HSE06. The band gap in HSE06 is 3.41 eV, and without phonons nothing is absorbed between the two.", "The transition across r²SCAN+U's least direct gap is forbidden or nearly so: its Kane energy 2|p|²/m is under 0.01 eV. The first transition at that point whose mean Kane energy is 1 eV or more lies 2.09 eV higher.", "Direct absorption that is under 1 per μm, but can still matter in a thick piece, begins at the least direct gap of 3.61 eV.", "Some polarisation reaches 1 per μm at 3.94 eV, and at 4.38 eV all of them do, a spread of 0.44 eV. By axis, it is first reached at 3.98 eV across c and 3.99 eV along c. In between, the strongest absorption falls back to 1.1 per μm, at 4.24 eV.", "Up to 11 eV, the mean ε₂, smoothed, has peaks of 6.1 at 7.4 eV and 5.2 at 9.6 eV.", "The order of its spins splits polarisations that the given structure makes alike, so the spread of the onsets is unsure, and the birefringence may owe something to that order."]}, "run_times": {"this_property": ["HSE06 single point with band energies (30 atoms, 18 k-points, bands at 8 k-points, spin-polarised): 74 s on 16 vCPUs (AMD EPYC).", "r²SCAN+U single point with independent-particle optics, 2 runs (30 atoms, 144 k-points, spin-polarised): 1.9 min (1 k-point for the optics, 106 empty bands) and 47 min (146 empty bands) on 16 vCPUs (AMD EPYC).", "Together these used 13 vCPU-hours."]}}